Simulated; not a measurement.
{"formula": "FrGdMo2O8", "space_group": "P-3m1", "property": "magnetic ground state among collinear orders", "method": {"name": "r²SCAN+U (U = 2.7 eV on Mo)", "program": "dft", "known_error": "On oxides and halides with a U in our tests, it told rightly whether a magnet has a net moment or is an antiferromagnet in 158 of 184, missed measured ordered moments by 0.3 μB on average, and gave an order to 10 of 11 that really have none."}, "notes": ["The moments are spins alone, and a site's is that within a sphere whose radius is about 0.4 of its atom's shortest bond.", "The values with spin–orbit coupling rest on a further run, with no atom moved and the spins started along c. All the others leave it out.", "Nearly all the compounds of Fr from which the hull is built are copies of like elements' compounds, so a missing competing phase is likelier than usual.", "In our tests on oxides, the gap in r²SCAN with a U missed measured ones by 0.5 eV on average, and was about as often too wide as too narrow."], "caution": "Some of these results are doubtful; see the notes after them.", "structure": {"cell": {"a": 6.066, "c": 8.434}, "sites": [["Fr", "1a", 0, 0, 0], ["Gd", "1b", 0, 0, 0.5], ["Mo", "2d", "1/3", "2/3", 0.268], ["O", "2d", "1/3", "2/3", 0.0637], ["O", "6i", 0.1727, 0.8273, 0.3355]], "relaxed_in": "r²SCAN+U (U = 2.7 eV on Mo)", "starting_structure": "a guess, made by putting other elements into another crystal's structure, with its cell estimated from like compounds, by learned potentials and a fit to DFT's volumes"}, "values": {"magnetic_order": "ferromagnetic", "kind_of_order_is_decided_in_this_method": false, "net_moment_μB_per_formula_unit": 7.0, "magnetisation_T": 0.3, "site_moments_μB": {"Gd": 6.85}, "with_spin_orbit": {"sizes_of_spin_moments_μB": {"Gd": 6.82}, "net_spin_moment_μB_per_formula_unit": 6.97}, "without_it_on_the_same_k_points": {"sizes_of_spin_moments_μB": {"Gd": 6.85}, "net_spin_moment_μB_per_formula_unit": 7.0}, "list_of_orders": [{"order": "spins opposed in 2/3 of the Gd–Gd pairs at 6.07 Å and all at 8.43 Å", "energy_meV_per_magnetic_atom": -0.2}, {"order": "spins opposed in 2/3 of the Gd–Gd pairs at 6.07 Å and none at 8.43 Å", "energy_meV_per_magnetic_atom": -0.2}, {"order": "parallel spins", "energy_meV_per_magnetic_atom": 0}, {"order": "spins opposed in none of the Gd–Gd pairs at 6.07 Å and all at 8.43 Å", "energy_meV_per_magnetic_atom": 0.0}]}, "ground_state": {"method": "r²SCAN+U", "program": "dft", "energy_above_hull_meV_per_atom": 29}, "notes_on_the_results": {"notes": ["By their coarse meshes of k-points, the list's energies can be several meV off.", "The lowest orders that were compared lie within 1 meV per magnetic atom of each other, so in this method the crystal would order only below about 10 K, if at all, unless other pairs of spins couple more strongly.", "The crystal lies 29 meV per atom above another structure of this formula, one built by analogy with a form of CsGdMo₂O₈, in space group P2/c.", "The magnetic order is undecided, since the lowest states are too close to rank with confidence. One of them has opposed spins and no net moment, and the values are for another.", "No state is clearly lower than this one, of those found from four collinear starts. The list's distances and energies, per Gd, are from rougher runs with fewer k-points, on the structure relaxed from parallel spins. With the full k-points, and relaxed only where that promised a gain, the best other state lies 0.2 meV per Gd lower. That is so slight that parallel spins are shown by convention. The gap depends on the order: in r²SCAN+U and on the same k-points, another state, with opposed spins and no net moment, has a gap that is 0.09 eV wider."]}}